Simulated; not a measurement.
{"material": "Al(001) on RuO₂(100) (rutile structure)", "family": "metal films on ceramics with which they would react", "design": {"metal": "Al(001)", "substrate": "RuO2(100)"}, "interface": "Al(001) on RuO₂(100) (rutile structure)", "metal_structure": "fcc", "model": "A clean film on a clean face, at 0 K. It is strained to a common cell with at least six of its atoms to a layer, and never to a smaller one or a multiple of that, even where the two lattices match, so it usually meets the face at many different sites. The work of adhesion is the work to part them, or twice the metal's surface energy if that is less. The contact angle follows from it by the Young–Dupré equation.", "method": "r²SCAN+rVV10 with PAW at 450 eV, in the DFT code. The learned potential PET-MAD searched for the face's reconstruction and the film's placing, and DFT relaxed the lowest that it found, with the ceramic's lower half held and the film's outer layers rigid. There is no dipole correction. Each material's crystal and surface energy, and an insulator's band edges, were calculated once beforehand, and aren't among this design's timed runs.", "check_against_measurements": {"summary": "This method failed its check. On 45 pairs that would react, changes in the work of adhesion were 1.3 J/m² from those of liquid drops, mostly read at second hand, where 0.45 was allowed and predicting none gives 0.94. Under half of the large changes had the right sign. The drops' works were divided by 0.78, for temperature. A real drop lies on the products of its reaction, while this film lies on the unreacted crystal. The angle was not scored, and the height and any barrier are unchecked.", "properties": {}}, "caution": "Some of these results are doubtful; see the notes after them.", "work_of_adhesion_J_per_m2": 2.39, "work_to_part_J_per_m2": 4.76, "work_to_part_before_sides_relax_J_per_m2": 8.83, "work_to_part_by_PET_MAD_J_per_m2": 4.19, "given_back_as_sides_relax_J_per_m2": {"film": 1.08, "ceramic": 2.99}, "contact_angle_degrees": 0, "metal_surface_energy_J_per_m2": 1.2, "ceramic_surface_energy_mean_of_both_faces_J_per_m2": 2.04, "first_layer_above_highest_ceramic_atom_angstrom": 0.23, "first_layer_to_nearest_ceramic_atom": {"Al–O": {"least_angstrom": 1.73, "mean_angstrom": 1.79, "film_atoms": 10, "film_atoms_near_the_least": 10, "near_means_within_angstrom": 0.35}, "Al–Ru": {"least_angstrom": 2.41, "mean_angstrom": 2.51, "film_atoms": 10, "film_atoms_near_the_least": 10, "near_means_within_angstrom": 0.35}}, "in_the_top_angstrom_of_a_cell_of_the_bare_face": "1 O and 1 Ru", "area_angstrom2": 83.2, "film_principal_strains": [0.0438, 0.0015], "angle_as_laid_between_film_shortest_in_plane_bond_and_face_shortest_repeat_degrees": 17.7, "k_mesh": [3, 3, 1], "crystals": ["RuO₂ is indexed in P42/mnm, with a = 4.467 Å, c = 3.104 Å, as DFT relaxed it. It started from the Crystallography Open Database's entry 9007541, which PET-MAD relaxed first."], "structure_relaxed_by_PET_MAD": {"cell_angstrom": [[-8.934, 0.0, 0.0], [0.0, -9.311, 0.0], [0.0, 0.0, 27.117]], "elements": ["O", "O", "O", "O", "O", "O", "Ru", "Ru", "Ru", "Ru", "Ru", "Ru", "O", "O", "O", "O", "O", "O", "O", "O", "O", "O", "O", "O", "Ru", "Ru", "Ru", "Ru", "Ru", "Ru", "O", "O", "O", "O", "O", "O", "O", "O", "O", "O", "O", "O", "Ru", "Ru", "Ru", "Ru", "Ru", "Ru", "O", "O", "O", "O", "O", "O", "O", "O", "O", "O", "O", "O", "Ru", "Ru", "Ru", "Ru", "Ru", "Ru", "O", "O", "O", "O", "O", "O", "Al", "Al", "Al", "Al", "Al", "Al", "Al", "Al", "Al", "Al", "Al", "Al", "Al", "Al", "Al", "Al", "Al", "Al", "Al", "Al", "Al", "Al", "Al", "Al", "Al", "Al", "Al", "Al", "Al", "Al", "Al", "Al", "Al", "Al", "Al", "Al", "Al", "Al", "Al", "Al"], "positions_angstrom": [[-2.852, -6.206, 5.5], [-7.319, -6.206, 5.5], [-2.852, -3.102, 5.5], [-7.319, -3.102, 5.5], [-2.852, -9.31, 5.5], [-7.319, -9.31, 5.5], [-2.308, -4.654, 6.453], [-6.775, -4.654, 6.453], [-2.308, -1.551, 6.453], [-6.775, -1.551, 6.453], [-2.308, -7.758, 6.453], [-6.775, -7.758, 6.453], [-1.327, -6.207, 7.292], [-5.794, -6.207, 7.292], [-1.327, -3.103, 7.292], [-5.794, -3.103, 7.292], [-1.327, -9.311, 7.292], [-5.794, -9.311, 7.292], [-3.598, -4.655, 7.823], [-8.065, -4.655, 7.823], [-3.598, -1.552, 7.823], [-8.065, -1.552, 7.823], [-3.598, -7.759, 7.823], [-8.065, -7.759, 7.823], [0.0, -6.207, 8.686], [-4.467, -6.207, 8.686], [0.0, -3.104, 8.686], [-4.467, -3.104, 8.686], [0.0, -9.311, 8.686], [-4.467, -9.311, 8.686], [-0.869, -4.656, 9.564], [-5.336, -4.656, 9.564], [-0.869, -1.552, 9.564], [-5.336, -1.552, 9.564], [-0.869, -7.76, 9.564], [-5.336, -7.76, 9.564], [-3.106, -6.212, 10.078], [-7.588, -6.219, 10.093], [-3.103, -3.09, 10.078], [-7.576, -3.07, 10.083], [-3.113, -0.024, 10.085], [-7.581, 0.003, 10.111], [-2.24, -4.625, 10.926], [-6.7, -4.636, 10.934], [-2.219, -1.555, 10.994], [-6.659, -1.532, 10.949], [-2.215, -7.796, 10.875], [-6.663, -7.768, 10.952], [-1.393, -6.21, 11.987], [-5.869, -6.193, 11.786], [-1.358, -3.123, 11.841], [-5.821, -3.092, 11.808], [-1.383, -9.308, 11.844], [-5.781, -9.299, 11.847], [-3.611, -4.581, 12.313], [-8.002, -4.592, 12.387], [-3.548, -1.555, 12.488], [-7.96, -1.569, 12.517], [-3.526, -7.697, 12.521], [-7.891, -7.733, 12.588], [0.2, -6.002, 13.471], [-4.61, -6.039, 13.187], [-0.098, -3.294, 13.404], [-4.434, -3.086, 13.209], [-0.003, -9.299, 13.366], [-4.44, -9.324, 13.437], [-2.973, -5.703, 14.65], [-5.583, -4.637, 14.422], [-1.149, -1.458, 14.36], [-5.562, -1.612, 14.252], [-1.327, -7.988, 14.396], [-5.508, -7.635, 14.275], [-13.287, -10.946, 15.594], [-11.253, -9.458, 14.734], [-7.288, -7.775, 14.348], [-13.638, -8.066, 15.829], [-13.025, -13.732, 15.453], [-9.386, -11.779, 15.719], [-7.304, -10.879, 14.202], [-11.165, -6.839, 13.421], [-10.234, -14.185, 15.03], [-16.24, -14.018, 14.985], [-14.636, -9.697, 17.693], [-11.836, -8.704, 17.643], [-9.268, -7.78, 17.636], [-6.689, -6.922, 17.502], [-13.794, -12.494, 17.74], [-11.175, -11.431, 17.657], [-8.338, -10.547, 17.732], [-12.963, -15.315, 17.686], [-10.225, -14.25, 17.679], [-7.504, -13.445, 17.654], [-12.877, -10.582, 19.622], [-10.197, -9.65, 19.622], [-7.516, -8.719, 19.622], [-13.77, -7.788, 19.622], [-11.983, -13.375, 19.622], [-9.303, -12.444, 19.622], [-6.623, -11.513, 19.622], [-11.09, -6.857, 19.622], [-8.41, -15.237, 19.622], [-14.664, -14.306, 19.622], [-14.664, -9.65, 21.617], [-11.983, -8.719, 21.617], [-9.303, -7.788, 21.617], [-6.623, -6.857, 21.617], [-13.77, -12.444, 21.617], [-11.09, -11.513, 21.617], [-8.41, -10.582, 21.617], [-12.877, -15.237, 21.617], [-10.197, -14.306, 21.617], [-7.516, -13.375, 21.617]]}, "structure_relaxed_by_DFT": {"cell_angstrom": [[-8.934, 0.0, 0.0], [0.0, -9.311, 0.0], [0.0, 0.0, 27.117]], "elements": ["O", "O", "O", "O", "O", "O", "Ru", "Ru", "Ru", "Ru", "Ru", "Ru", "O", "O", "O", "O", "O", "O", "O", "O", "O", "O", "O", "O", "Ru", "Ru", "Ru", "Ru", "Ru", "Ru", "O", "O", "O", "O", "O", "O", "O", "O", "O", "O", "O", "O", "Ru", "Ru", "Ru", "Ru", "Ru", "Ru", "O", "O", "O", "O", "O", "O", "O", "O", "O", "O", "O", "O", "Ru", "Ru", "Ru", "Ru", "Ru", "Ru", "O", "O", "O", "O", "O", "O", "Al", "Al", "Al", "Al", "Al", "Al", "Al", "Al", "Al", "Al", "Al", "Al", "Al", "Al", "Al", "Al", "Al", "Al", "Al", "Al", "Al", "Al", "Al", "Al", "Al", "Al", "Al", "Al", "Al", "Al", "Al", "Al", "Al", "Al", "Al", "Al", "Al", "Al", "Al", "Al"], "positions_angstrom": [[-2.852, -6.206, 5.5], [-7.319, -6.206, 5.5], [-2.852, -3.102, 5.5], [-7.319, -3.102, 5.5], [-2.852, -9.31, 5.5], [-7.319, -9.31, 5.5], [-2.308, -4.654, 6.453], [-6.775, -4.654, 6.453], [-2.308, -1.551, 6.453], [-6.775, -1.551, 6.453], [-2.308, -7.758, 6.453], [-6.775, -7.758, 6.453], [-1.327, -6.207, 7.292], [-5.794, -6.207, 7.292], [-1.327, -3.103, 7.292], [-5.794, -3.103, 7.292], [-1.327, -9.311, 7.292], [-5.794, -9.311, 7.292], [-3.598, -4.655, 7.823], [-8.065, -4.655, 7.823], [-3.598, -1.552, 7.823], [-8.065, -1.552, 7.823], [-3.598, -7.759, 7.823], [-8.065, -7.759, 7.823], [0.0, -6.207, 8.686], [-4.467, -6.207, 8.686], [0.0, -3.104, 8.686], [-4.467, -3.104, 8.686], [0.0, -9.311, 8.686], [-4.467, -9.311, 8.686], [-0.869, -4.656, 9.564], [-5.336, -4.656, 9.564], [-0.869, -1.552, 9.564], [-5.336, -1.552, 9.564], [-0.869, -7.76, 9.564], [-5.336, -7.76, 9.564], [-3.113, -6.218, 10.05], [-7.589, -6.209, 10.075], [-3.108, -3.074, 10.057], [-7.581, -3.074, 10.073], [-3.107, -0.02, 10.066], [-7.579, 0.003, 10.082], [-2.252, -4.627, 10.893], [-6.718, -4.641, 10.927], [-2.22, -1.547, 10.966], [-6.676, -1.528, 10.926], [-2.222, -7.791, 10.857], [-6.678, -7.764, 10.922], [-1.443, -6.197, 11.93], [-5.876, -6.203, 11.755], [-1.406, -3.138, 11.825], [-5.859, -3.089, 11.82], [-1.381, -9.297, 11.818], [-5.801, -9.295, 11.842], [-3.624, -4.57, 12.252], [-8.012, -4.606, 12.391], [-3.511, -1.53, 12.455], [-8.017, -1.556, 12.424], [-3.535, -7.687, 12.456], [-7.946, -7.729, 12.497], [0.145, -6.03, 13.404], [-4.613, -6.015, 13.124], [-0.103, -3.257, 13.362], [-4.447, -3.053, 13.145], [-0.047, -9.297, 13.327], [-4.418, -9.288, 13.416], [-2.972, -5.632, 14.639], [-5.621, -4.601, 14.374], [-1.223, -1.424, 14.367], [-5.573, -1.59, 14.227], [-1.324, -7.91, 14.323], [-5.531, -7.604, 14.254], [-13.268, -10.932, 15.528], [-11.242, -9.366, 14.808], [-7.289, -7.782, 14.231], [-13.608, -8.047, 15.762], [-13.075, -13.695, 15.377], [-9.312, -11.712, 15.642], [-7.291, -10.849, 14.07], [-11.228, -6.796, 13.38], [-10.219, -14.183, 15.017], [-16.28, -14.004, 14.852], [-14.622, -9.69, 17.642], [-11.845, -8.744, 17.605], [-9.286, -7.731, 17.5], [-6.645, -6.892, 17.529], [-13.784, -12.493, 17.687], [-11.133, -11.456, 17.607], [-8.373, -10.501, 17.687], [-12.917, -15.305, 17.626], [-10.192, -14.26, 17.646], [-7.504, -13.401, 17.564], [-12.87, -10.591, 19.552], [-10.19, -9.66, 19.552], [-7.51, -8.729, 19.552], [-13.764, -7.798, 19.552], [-11.977, -13.384, 19.552], [-9.297, -12.453, 19.552], [-6.616, -11.522, 19.552], [-11.084, -6.866, 19.552], [-8.403, -15.247, 19.552], [-14.657, -14.316, 19.552], [-14.657, -9.66, 21.547], [-11.977, -8.729, 21.547], [-9.297, -7.798, 21.547], [-6.617, -6.866, 21.547], [-13.764, -12.453, 21.547], [-11.084, -11.522, 21.547], [-8.403, -10.591, 21.547], [-12.87, -15.247, 21.547], [-10.19, -14.316, 21.547], [-7.51, -13.384, 21.547]]}, "work_of_adhesion_is_capped": "The calculated work to part is larger than the metal's own work of cohesion, so the work of adhesion is the latter. The work to part is the interface's, and a margin of under about 0.1 J/m² doesn't settle which would break first.", "notes_on_the_results": {"known_limit": "There is no Hubbard U, and no spin unless the metal is a magnet, so the oxide's metal ions at the cut face may be poorly described. ", "warnings": ["The first layer's atoms have moved sideways against one another by 0.9 Å in rms, so that layer has turned or rearranged under the rest of the film, and the results are for that structure. In PET-MAD this placing takes 4.19 J/m² to part, against a median of 3.89 for all 16.", "The first layer has been pulled out of shape. For 2 of its 10 Al, the nearest atom of the film's other layers is 3.79 to 4.64 Å away, against 2.84 Å as it was laid. Parting the film just behind that layer wasn't calculated.", "The ceramic's top, from which the height is taken, is at its highest O, and 0.52 Å above the bare face's. Of the atoms in its outer 1 Å, 6 of 6 O have risen by 0.11 to 0.52 Å and 4 of 6 Ru have risen by 0.16 to 0.25 Å. The rest have kept their heights within 0.1 Å.", "Relaxed from where they part, the two sides would give 5.15 J/m². The work to part is less, since a side lies lower when it's relaxed as it was first made.", "In every placing that PET-MAD tried, some atom left its layer, so this interface is not abrupt.", "By PET-MAD's energies of known phases, these two would react, by 1.72 eV an atom. This is their contact before any new phase has grown."]}, "run_times": ["search of a film's placings with PET-MAD (112 atoms): 174 s on 16 vCPUs (AMD EPYC).", "r²SCAN+rVV10 relaxation of a slab, 7 runs (40 to 112 atoms): 15 to 590 s each on 16 vCPUs (AMD EPYC, Intel Xeon)."]}